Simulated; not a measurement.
{"formula": "PbMnPtO6", "space_group": "P-31c", "property": "Bader charges", "method": {"name": "r²SCAN, with Bader's analysis of the density", "program": "our DFT code", "known_error": "In our tests on over 100 crystals, our DFT code's and VASP's mean charges of an element differed by 0.01 e in the median, and by about 0.3 e at most, in perchlorates, where our DFT code's match a calculation with all the electrons."}, "notes": ["A Bader charge is not an oxidation state: in a salt it's usually smaller, and in an alloy it also counts how the atoms share the space.", "Our own script averages the atoms' charges, and gives any maximum of the density on a bond between two like atoms of a non-metal or metalloid to those atoms.", "The values leave out spin–orbit coupling.", "The remaining notes are on the crystal's structure and ground state.", "r²SCAN can choose the wrong magnetic order, or give one to a crystal that really has none."], "caution": "The crystal's structure or ground state is in some doubt; see the notes after the results.", "values": {"mean_charges_e": {"Pb": 2.14, "Mn": 2.0, "Pt": 1.71, "O": -0.98}, "mean_basin_volumes_Å3": {"Pb": 14.6, "Mn": 6.6, "Pt": 12.1, "O": 11.6}}, "structure": {"cell": {"a": 5.069, "c": 9.259}, "sites": [["Pb", "2b", 0, 0, 0], ["Mn", "2c", "1/3", "2/3", 0.25], ["Pt", "2d", "2/3", "1/3", 0.25], ["O", "12i", 0.015, 0.3688, 0.1353]], "relaxed_in": "r²SCAN", "starting_structure": "a calculated one from the Alexandria database"}, "ground_state": {"method": "r²SCAN", "program": "our DFT code", "energy_above_hull_meV_per_atom": 43, "magnetic_order": "antiferromagnetic"}, "notes_on_the_results": {"notes": ["The remaining notes are on the crystal's structure and ground state.", "The ground state's band edges weren't searched for again with spin–orbit coupling, so its gap with that may be too wide.", "Without a U, the gap in r²SCAN of a compound with moments on an open d shell can be several times too narrow."]}, "run_times": {"this_property": ["Our DFT code, r²SCAN single point with Bader charges (36 atoms, 300 k-points, spin-polarised): 1.8 min on 16 vCPUs (AMD EPYC)."]}}